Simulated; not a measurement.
{"formula": "SrAgMnTe3", "space_group": "P2_1/m", "property": "plasma frequency and Fermi velocity", "method": {"name": "r²SCAN+rVV10", "program": "The DFT code and BoltzTraP2 26.3.1", "known_error": "In our tests on 28 metals, its plasma frequencies missed the measured ones by 13% in the median and were mostly too high, most of all in the magnets Fe and FeSn, at 1.7 and 2.6 times the measured."}, "notes": ["BoltzTraP2 interpolated the bands from 1282 irreducible k-points. The sums over the Fermi surface are at 300 K, without spin–orbit coupling. The plasma frequency is Drude's, unscreened. All electrons are taken to have one mean free path λ, which isn't calculated. Correlations that make electrons heavier are left out.", "These are the figures of the magnetic order that is given, and can change much with that order.", "The remaining notes are on the crystal's structure and ground state.", "r²SCAN+rVV10 can give a metal moments that are too large, or that the real one lacks, and can choose the wrong order."], "structure": {"cell": {"a": 8.185, "b": 4.324, "c": 9.764, "beta": 105.71}, "sites": [["Ag", "2e", 0.0782, 0.25, 0.0897], ["Sr", "2e", 0.2121, 0.25, 0.7675], ["Mn", "2e", 0.6787, 0.25, 0.6591], ["Te", "2e", 0.1037, 0.25, 0.3819], ["Te", "2e", 0.5613, 0.25, 0.3631], ["Te", "2e", 0.7137, 0.25, 0.9557]], "relaxed_in": "r²SCAN+rVV10", "starting_structure": "a calculated one from the Open Quantum Materials Database"}, "values": {"plasma_frequency_eV": 1.46, "rms_fermi_velocity_1e5_m_per_s": 2.19, "resistivity_times_mean_free_path_1e-16_ohm_m2": 55.0, "lowest_plasma_frequency_eV": 1.41, "highest_plasma_frequency_eV": 1.49, "resistivity_times_mean_free_path_along_best_axis_1e-16_ohm_m2": 49.6, "resistivity_times_mean_free_path_along_worst_axis_1e-16_ohm_m2": 58.6, "spin_polarisation_of_current_percent": 91}, "ground_state": {"method": "r²SCAN+rVV10", "program": "dft", "energy_above_hull_meV_per_atom": 76, "magnetic_order": "ferromagnetic"}, "notes_on_the_results": {"notes": ["The plasma frequency is 1.49 eV at 12° from [10−1], 1.47 along b and 1.41 at 22° from the normal to the bc plane, with a root mean square of 1.46.", "The resistivity times λ is 49.6 × 10⁻¹⁶ Ω m² at 9° from c, 57.8 along b and 58.6 at 9° from the normal to the bc plane, with a harmonic mean of 55.0.", "The mean plasma frequency is 1.42 eV for the majority spin and 0.31 eV for the minority spin, which add in squares. In these sums the two spins have 0.45 and 0.02 states per eV and atom, with root-mean-square velocities of 2.18 and 2.50 × 10⁵ m/s. With one relaxation time, the current's spin polarisation is 91%, in favour of the majority spin."]}, "run_times": {"this_property": ["r²SCAN+rVV10 single point with band energies, 9 runs (12 atoms, 336 k-points, spin-polarised): from 48 s (bands at 171 k-points) to 88 s (bands at 320 k-points) on 16 vCPUs (AMD EPYC), summing to 11 min.", "BoltzTraP2, band interpolation and Boltzmann transport, 4 runs (12 atoms, 10 bands): from 2 s (72 irreducible k-points) to 9 s (1,282 irreducible k-points) on 4 vCPUs (AMD EPYC), summing to 18 s.", "Together these used 3.0 vCPU-hours."]}}